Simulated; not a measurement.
{"series": "Ions by the loss of Br from HfBrX2, in the gas", "what_changes": "the ligand X", "about": "These values are gathered from the members' own records, and the series may have further members that aren't given here. A pair of members is compared in the methods that have both. The methods disagree on it if two put it in opposite orders, each by more than any stated margin, and it's otherwise too close to tell if one is within that margin. Signs are counted likewise. A percentage is null where the mean size is within the margin. Agreement between methods doesn't show that they're right.", "quantities": [{"quantity": "the threshold at 0 K of dissociative attachment, with the electron on what is lost, in eV", "methods_and_checks": ["A threshold is the least energy that an electron has to bring for the parts at rest, with no barrier or resonance calculated, and a negative one means that the step gives out energy. Single points in PySCF, in a triple-zeta basis with diffuse functions (quadruple zeta for CCSD(T)), on ωB97X-D3(BJ) structures, with a shared spin–orbit shift and, unless the value is vertical, zero-point energy. A member may never have been made. Each ion has the lowest form that any start reached. Other isomers weren't searched for, and may lie lower. Thresholds of attachment aren't checked against measurements."], "members": [{"member": "e⁻ + HfCp2Br → HfCp2 + Br⁻ (X = Cp)", "note": "The singlet of HfCp2 lies too close to its triplet to be sure of its spin.", "ωB97M-V": 1.57, "PBE0-D3(BJ)": 1.49, "r²SCAN-D4": 1.46, "B2GP-PLYP-D3(BJ)": 1.67}, {"member": "e⁻ + HfCl2Br → HfCl2 + Br⁻ (X = Cl)", "note": "In the reference determinant of CCSD(T), HfCl2 is a mixture of spins (⟨S²⟩ is 0.51, against 0.00 for a pure singlet), which makes CCSD(T) and B2GP-PLYP-D3(BJ) less sure.", "ωB97M-V": 1.04, "PBE0-D3(BJ)": 1.31, "r²SCAN-D4": 1.42, "B2GP-PLYP-D3(BJ)": 1.33, "CCSD(T)": 1.15}, {"member": "e⁻ + HfBr(NMe2)2 → Hf(NMe2)2 + Br⁻ (X = NMe2, dimethylamido)", "ωB97M-V": 1.16, "PBE0-D3(BJ)": 1.39, "r²SCAN-D4": 1.62, "B2GP-PLYP-D3(BJ)": 1.35}], "agreement": {"margin": 0.05, "all methods": {"on_each_member's_sign": {"agree": 3, "disagree": 0}, "on_each_pair's_order": {"agree": 0, "disagree": 1, "too_close_to_tell": 2}}, "PBE0-D3(BJ) against ωB97M-V": {"on_each_member's_sign": {"agree": 3, "disagree": 0}, "on_each_pair's_order": {"agree": 3, "disagree": 0}, "mean_difference": 0.14, "mean_absolute_difference_as_percent_of_the_mean_size": 15.4, "mean_absolute_difference_in_changes_between_members_as_percent_of_their_mean_size": 66.0}, "r²SCAN-D4 against ωB97M-V": {"on_each_member's_sign": {"agree": 3, "disagree": 0}, "on_each_pair's_order": {"agree": 1, "disagree": 1, "too_close_to_tell": 1}, "mean_difference": 0.243, "mean_absolute_difference_as_percent_of_the_mean_size": 25.2, "mean_absolute_difference_in_changes_between_members_as_percent_of_their_mean_size": 107.5}, "B2GP-PLYP-D3(BJ) against ωB97M-V": {"on_each_member's_sign": {"agree": 3, "disagree": 0}, "on_each_pair's_order": {"agree": 2, "disagree": 0, "too_close_to_tell": 1}, "mean_difference": 0.193, "mean_absolute_difference_as_percent_of_the_mean_size": 15.4, "mean_absolute_difference_in_changes_between_members_as_percent_of_their_mean_size": 35.8}}}, {"quantity": "the threshold at 0 K of dissociative ionisation, in eV", "methods_and_checks": ["A threshold is the least energy that an electron has to bring for the parts at rest, with no barrier or resonance calculated, and a negative one means that the step gives out energy. Single points in PySCF, in a triple-zeta basis with diffuse functions (quadruple zeta for CCSD(T)), on ωB97X-D3(BJ) structures, with a shared spin–orbit shift and, unless the value is vertical, zero-point energy. A member may never have been made. Each ion has the lowest form that any start reached. Other isomers weren't searched for, and may lie lower. The check that follows covers only the members that are marked as within it. On 16 measured thresholds of dissociative ionisation (of halomethanes, three hydrides and three carbonyls), ωB97M-V is off by a mean of 0.25 eV (2.1%), which passes the limit of 3% that was set beforehand, as do its trends."], "members": [{"member": "e⁻ + HfCp2Br → HfCp2⁺ + Br + 2 e⁻ (X = Cp)", "ωB97M-V": 10.03, "PBE0-D3(BJ)": 10.06, "r²SCAN-D4": 10.18, "B2GP-PLYP-D3(BJ)": 10.2}, {"member": "e⁻ + HfCl2Br → HfCl2⁺ + Br + 2 e⁻ (X = Cl)", "ωB97M-V": 11.94, "PBE0-D3(BJ)": 11.97, "r²SCAN-D4": 12.1, "B2GP-PLYP-D3(BJ)": 12.03, "CCSD(T)": 12.02}, {"member": "e⁻ + HfBr(NMe2)2 → Hf(NMe2)2⁺ + Br + 2 e⁻ (X = NMe2, dimethylamido)", "ωB97M-V": 10.26, "PBE0-D3(BJ)": 10.27, "r²SCAN-D4": 10.39, "B2GP-PLYP-D3(BJ)": 10.3}], "agreement": {"margin": 0.05, "all methods": {"on_each_member's_sign": {"agree": 3, "disagree": 0}, "on_each_pair's_order": {"agree": 3, "disagree": 0}}, "PBE0-D3(BJ) against ωB97M-V": {"on_each_member's_sign": {"agree": 3, "disagree": 0}, "on_each_pair's_order": {"agree": 3, "disagree": 0}, "mean_difference": 0.0233, "mean_absolute_difference_as_percent_of_the_mean_size": 0.2, "mean_absolute_difference_in_changes_between_members_as_percent_of_their_mean_size": 1.0}, "r²SCAN-D4 against ωB97M-V": {"on_each_member's_sign": {"agree": 3, "disagree": 0}, "on_each_pair's_order": {"agree": 3, "disagree": 0}, "mean_difference": 0.147, "mean_absolute_difference_as_percent_of_the_mean_size": 1.4, "mean_absolute_difference_in_changes_between_members_as_percent_of_their_mean_size": 1.6}, "B2GP-PLYP-D3(BJ) against ωB97M-V": {"on_each_member's_sign": {"agree": 3, "disagree": 0}, "on_each_pair's_order": {"agree": 3, "disagree": 0}, "mean_difference": 0.1, "mean_absolute_difference_as_percent_of_the_mean_size": 0.9, "mean_absolute_difference_in_changes_between_members_as_percent_of_their_mean_size": 6.8}}}, {"quantity": "the threshold at 0 K of dissociative attachment, with the electron on what remains, in eV", "methods_and_checks": ["A threshold is the least energy that an electron has to bring for the parts at rest, with no barrier or resonance calculated, and a negative one means that the step gives out energy. Single points in PySCF, in a triple-zeta basis with diffuse functions (quadruple zeta for CCSD(T)), on ωB97X-D3(BJ) structures, with a shared spin–orbit shift and, unless the value is vertical, zero-point energy. A member may never have been made. Each ion has the lowest form that any start reached. Other isomers weren't searched for, and may lie lower. Thresholds of attachment aren't checked against measurements."], "members": [{"member": "e⁻ + HfCp2Br → HfCp2⁻ + Br (X = Cp)", "ωB97M-V": 4.71, "PBE0-D3(BJ)": 4.45, "r²SCAN-D4": 4.42, "B2GP-PLYP-D3(BJ)": 4.71}, {"member": "e⁻ + HfCl2Br → HfCl2⁻ + Br (X = Cl)", "ωB97M-V": 3.02, "PBE0-D3(BJ)": 3.29, "r²SCAN-D4": 3.51, "B2GP-PLYP-D3(BJ)": 3.21, "CCSD(T)": 3.06}, {"member": "e⁻ + HfBr(NMe2)2 → Hf(NMe2)2⁻ + Br (X = NMe2, dimethylamido)", "ωB97M-V": 4.48, "PBE0-D3(BJ)": 4.57, "r²SCAN-D4": 4.7, "B2GP-PLYP-D3(BJ)": 4.64}], "agreement": {"margin": 0.05, "all methods": {"on_each_member's_sign": {"agree": 3, "disagree": 0}, "on_each_pair's_order": {"agree": 2, "disagree": 1}}, "PBE0-D3(BJ) against ωB97M-V": {"on_each_member's_sign": {"agree": 3, "disagree": 0}, "on_each_pair's_order": {"agree": 2, "disagree": 1}, "mean_difference": 0.0333, "mean_absolute_difference_as_percent_of_the_mean_size": 5.1, "mean_absolute_difference_in_changes_between_members_as_percent_of_their_mean_size": 31.4}, "r²SCAN-D4 against ωB97M-V": {"on_each_member's_sign": {"agree": 3, "disagree": 0}, "on_each_pair's_order": {"agree": 2, "disagree": 1}, "mean_difference": 0.14, "mean_absolute_difference_as_percent_of_the_mean_size": 8.2, "mean_absolute_difference_in_changes_between_members_as_percent_of_their_mean_size": 46.2}, "B2GP-PLYP-D3(BJ) against ωB97M-V": {"on_each_member's_sign": {"agree": 3, "disagree": 0}, "on_each_pair's_order": {"agree": 3, "disagree": 0}, "mean_difference": 0.117, "mean_absolute_difference_as_percent_of_the_mean_size": 2.9, "mean_absolute_difference_in_changes_between_members_as_percent_of_their_mean_size": 11.2}}}]}